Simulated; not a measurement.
{"formula": "MnF2", "space_group": "P4_2/mnm", "property": "the elastic constants, and the bulk, shear and Young's moduli", "method": {"name": "small strains, starting from the crystal as relaxed in PBEsol", "program": "our DFT code", "run_in": "PBEsol", "as_run": ["Our DFT code strained the relaxed crystal, in PBEsol."], "in_general": "The cell is strained slightly along each independent direction, its atoms are relaxed, and the elastic constants are read from the stresses, in the ground state's own method and magnetic order. The moduli are Hill's means for a dense polycrystal at 0 K. They say how a perfect crystal gives at first, and nothing of when it yields or breaks. Our DFT code, VASP or ABINIT gives the forces and stresses, and our own scripts fit the constants to them. Outside our DFT code they also relax the atoms, and they correct VASP's stress for its cutoff."}, "notes": ["Our DFT code strained the relaxed crystal, in PBEsol."], "caution": "Some of these results are doubtful; see the notes after them.", "values": {"bulk_modulus_in_GPa": 94, "shear_modulus_in_GPa": 28, "Young's_modulus_in_GPa": 75}, "structure": {"cell": {"a": 4.854, "c": 3.273}, "sites": [["Mn", "2a", 0, 0, 0], ["F", "4f", 0.3031, 0.3031, 0]], "relaxed_in": "PBEsol", "starting_structure": "a measured one from the Crystallography Open Database"}, "notes_on_the_results": {"notes": ["Elastic constants in GPa (atoms relaxed under strains of about 1%, x along a and y in the plane of a and b): C₁₁ = 106, C₁₂ = 85.7, C₁₃ = 78.4, C₃₃ = 161, C₄₄ = 25.8, C₆₆ = 66.7.", "A polycrystal, by Hill's mean: bulk modulus 94.1 GPa, shear modulus 27.5 GPa, Young's modulus 75.3 GPa, Poisson's ratio 0.37. The crystal is so anisotropic that the mean is only a rough guide, since Reuss's and Voigt's bounds put the shear modulus between 22.7 and 32.4 GPa."]}, "run_times": {"this_calculation": ["Our DFT code, PBEsol relaxation in a fixed cell for the elastic constants, 2 runs (6 atoms, 216 k-points, spin-polarised, 3 steps): 7 to 10 s each on 16 vCPUs (Intel Xeon).", "Our DFT code, PBEsol relaxation in a fixed cell for the elastic constants, 3 runs (6 atoms, 216 k-points, spin-polarised): from 5 s (1 step) to 22 s (4 steps) on 4 vCPUs (Intel Xeon), summing to 39 s.", "Together these used 7.1 vCPU-minutes."]}}